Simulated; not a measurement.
{"series": "Reduction of Ti(IV) with 1 × L, at a net charge of −2, to Ti(III), with a proton for each electron", "what_changes": "the ligand L", "about": "These values are gathered from the members' own records, and the series may have further members that aren't given here. A pair of members is compared in the methods that have both. The methods disagree on it if two put it in opposite orders, each by more than any stated margin, and it's otherwise too close to tell if one is within that margin. Signs are counted likewise. A percentage is null where the mean size is within the margin. Agreement between methods doesn't show that they're right.", "quantities": [{"quantity": "standard potential against the hydrogen electrode, in V, with 12 outer waters", "methods_and_checks": ["Single points in def2-TZVPD and SMD water, with any CCSD(T) in a local approximation (DLPNO) and near its basis limit, on B3LYP-D4's structures and vibrations of the lowest forms that a learned potential proposed, at 25 °C. Any CCSD(T) has ωB97M-V's outer waters. All methods share their arrangements, which scatter by about 6 kJ/mol a solute, so small differences between members may be chance. Against 76 potentials that were measured, or follow from measured constants, ωB97M-V's values with 12 outer waters were 0.20 V off on average (34% of their mean size), with a mean error of +0.12. The other methods' average misses were: PBE0-D3(BJ) 0.19, r²SCAN-D4 0.31, CCSD(T) 0.08 (on 12). Between like-charged cases that differ only in the ion or the ligand, the 104 changes were off by 35% of their measured mean size, and 96% of the 83 of 0.2 V or more had the right sign. Within one oxidation state, the 46 changes were off by 14% of their measured mean size, and 100% of the 35 of 0.2 V or more had the right sign. The check of ωB97M-V, whose marks were 0.3 V, 50% and 85%, was passed."], "members": [{"member": "chloride", "note": "[TiO₂Cl(OH)]²⁻ + 2 H₂O + H⁺ + e⁻ ⇌ [TiCl(OH)₄(H₂O)]²⁻.", "ωB97M-V": 0.02, "PBE0-D3(BJ)": -0.39, "r²SCAN-D4": -0.73}, {"member": "fluoride", "note": "[TiOF(OH)₃]²⁻ + H⁺ + e⁻ ⇌ [TiF(OH)₄]²⁻.", "ωB97M-V": -0.5, "PBE0-D3(BJ)": -0.64, "r²SCAN-D4": -1.13}], "agreement": {"margin": 0.05, "all methods": {"on_each_member's_sign": {"agree": 1, "disagree": 0, "too_close_to_tell": 1}, "on_each_pair's_order": {"agree": 1, "disagree": 0}}, "PBE0-D3(BJ) against ωB97M-V": {"on_each_member's_sign": {"agree": 1, "disagree": 0, "too_close_to_tell": 1}, "on_each_pair's_order": {"agree": 1, "disagree": 0}, "mean_difference": -0.275, "mean_absolute_difference_as_percent_of_the_mean_size": 105.8, "mean_absolute_difference_in_changes_between_members_as_percent_of_their_mean_size": 51.9}, "r²SCAN-D4 against ωB97M-V": {"on_each_member's_sign": {"agree": 1, "disagree": 0, "too_close_to_tell": 1}, "on_each_pair's_order": {"agree": 1, "disagree": 0}, "mean_difference": -0.69, "mean_absolute_difference_as_percent_of_the_mean_size": 265.4, "mean_absolute_difference_in_changes_between_members_as_percent_of_their_mean_size": 23.1}}}, {"quantity": "standard potential against the hydrogen electrode, in V, with no outer waters", "methods_and_checks": ["Single points in def2-TZVPD and SMD water, with any CCSD(T) in a local approximation (DLPNO) and near its basis limit, on B3LYP-D4's structures and vibrations of the lowest forms that a learned potential proposed, at 25 °C. Each species' form was chosen by ωB97M-V, allowing for outer waters, and so needn't be its lowest without them, or in another method. Against 76 potentials that were measured, or follow from measured constants, ωB97M-V's values with no outer waters were 0.47 V off on average (83% of their mean size), with a mean error of +0.43. The other methods' average misses were: PBE0-D3(BJ) 0.36, r²SCAN-D4 0.27, LC-ωPBE-D3(BJ) 0.44, CCSD(T) 0.29 (on 12). Between like-charged cases that differ only in the ion or the ligand, the 104 changes were off by 29% of their measured mean size, and 99% of the 83 of 0.2 V or more had the right sign. Within one oxidation state, the 46 changes were off by 18% of their measured mean size, and 100% of the 35 of 0.2 V or more had the right sign. The check of ωB97M-V, whose marks were 0.3 V, 50% and 85%, was missed."], "members": [{"member": "chloride", "note": "[TiO₂Cl(OH)]²⁻ + H₂O + H⁺ + e⁻ ⇌ [TiCl(OH)₄]²⁻.", "ωB97M-V": -0.06, "PBE0-D3(BJ)": -0.26, "r²SCAN-D4": -0.69, "LC-ωPBE-D3(BJ)": -0.05}, {"member": "fluoride", "note": "[TiOF(OH)₃]²⁻ + H⁺ + e⁻ ⇌ [TiF(OH)₄]²⁻.", "ωB97M-V": -0.62, "PBE0-D3(BJ)": -0.77, "r²SCAN-D4": -1.24, "LC-ωPBE-D3(BJ)": -0.56}], "agreement": {"margin": 0.05, "all methods": {"on_each_member's_sign": {"agree": 1, "disagree": 0, "too_close_to_tell": 1}, "on_each_pair's_order": {"agree": 1, "disagree": 0}}, "PBE0-D3(BJ) against ωB97M-V": {"on_each_member's_sign": {"agree": 2, "disagree": 0}, "on_each_pair's_order": {"agree": 1, "disagree": 0}, "mean_difference": -0.175, "mean_absolute_difference_as_percent_of_the_mean_size": 51.5, "mean_absolute_difference_in_changes_between_members_as_percent_of_their_mean_size": 8.9}, "r²SCAN-D4 against ωB97M-V": {"on_each_member's_sign": {"agree": 2, "disagree": 0}, "on_each_pair's_order": {"agree": 1, "disagree": 0}, "mean_difference": -0.625, "mean_absolute_difference_as_percent_of_the_mean_size": 183.8, "mean_absolute_difference_in_changes_between_members_as_percent_of_their_mean_size": 1.8}, "LC-ωPBE-D3(BJ) against ωB97M-V": {"on_each_member's_sign": {"agree": 1, "disagree": 0, "too_close_to_tell": 1}, "on_each_pair's_order": {"agree": 1, "disagree": 0}, "mean_difference": 0.035, "mean_absolute_difference_as_percent_of_the_mean_size": 10.3, "mean_absolute_difference_in_changes_between_members_as_percent_of_their_mean_size": 8.9}}}]}